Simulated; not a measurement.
{"material": "amorphous Ge₃₈Sb₁₄Te₄₈", "family": "selector and phase-change alloys", "design": {"base": "Te", "second": "Ge", "second_percent": 38, "third": "Sb", "third_percent": 14, "fourth": null, "fourth_percent": 0}, "nominal_atomic_percent": {"Ge": 38.0, "Sb": 14.0, "Te": 48.0}, "method": "One cell of this glass, which learned potentials quenched from the melt and DFT then relaxed. One cell's values scatter about the glass's. The melts were cooled under a load, which was chosen to bring six trial glasses near their measured densities. So fast a quench leaves more disorder than a real glass has, and the composition may really crystallise or unmix. VASP then calculated the cells in r²SCAN+rVV10 at one k-point, without spin. A cell counts as relaxed if no force is over 0.15 eV/Å. A learned potential proposes how the ions follow a strain or a field, and directions in which it slides are pinned. That can leave one cell's modulus a fifth too high. The moduli are Voigt's averages, an upper bound. Neighbours are counted within 0.4 Å of the sum of their covalent radii but not across four-membered rings, and their means are over the atoms. The mean bond length averages each kind of bond's median. The formation energy is from the elements' crystals and molecules, whose runs had their own cutoff and k-meshes, with no correction. The electrons' responses are plain r²SCAN's. The spectrum is of independent electrons on a finer mesh, with the empty bands raised by HSE06's shift. Tauc's line is fitted where α is 100,000 to 400,000 per cm. The index is at 1550 nm, from that spectrum alone. The index leaves out the defects' absorption, below the Tauc gap or under 0.25 eV in r²SCAN. A nearly gapless cell's index can be a fifth from the others'.", "check_against_measurements": {"summary": "Against measurements on chalcogenide films and glasses, this method's mean error, and its root-mean-square error in a change, were: density 3% low and 4% (32 cases, and 1 with no value); Young's modulus 14% low and 20% (32 cases); index 7% high and 11% (18 cases); dielectric constant κ 4% high and 24% (8 cases, and 2 with no value); Tauc gap 22% low and 29% (27 cases). Over amorphous materials of all sorts, they were 1% high and 2% for 50 bond lengths, and 1% high and 13% for 53 coordination numbers. Between like materials the Tauc gap did no better than predicting no change. There were too few cases to judge dielectric constant κ. No formation energy or thermal conductivity was compared.", "properties": {"density": {"bar": "met", "least_change_taken_as_resolved": "10%"}, "Young's modulus": {"bar": "missed, with an error in a change of 20%, against a bar of 13% and 44% for predicting no change", "least_change_taken_as_resolved": "22%"}, "refractive index": {"bar": "missed, with an error in a change of 11%, against a bar of 3.5% and 22% for predicting no change", "least_change_taken_as_resolved": "13%"}, "mean bond length": {"bar": "missed, with an error in a change of 2.7% among films, against a bar of 2% and 22% for predicting no change", "least_change_taken_as_resolved": "4%"}, "mean coordination number": {"bar": "missed, with an error in a change of 13% (15% among films), against a bar of 10% and 69% for predicting no change", "least_change_taken_as_resolved": "17%"}}, "failed": {"Tauc gap, between like materials": "an error in a change of 29%, against a bar of 9% and 24% for predicting no change"}}, "atoms_in_the_cell": {"Ge": 38, "Sb": 14, "Te": 48}, "density_g_per_cm3": 5.624, "youngs_modulus_gpa": 24.873, "mean_coordination": 2.94, "mean_bond_length_angstrom": 2.738, "formation_energy_ev_per_atom": 0.06, "bulk_modulus_gpa": 21.22, "shear_modulus_gpa": 9.532, "failures": [], "structure_from_the_learned_potential": {"cubic_cell_side_angstrom": 14.554, "positions_angstrom": {"Ge": [[14.494, 6.539, 8.983], [7.538, 2.591, 12.277], [8.957, 5.401, 9.97], [6.704, 10.355, 6.415], [10.674, 6.37, 8.467], [4.908, 12.214, 14.117], [0.888, 5.548, 6.868], [12.793, 12.7, 9.141], [11.158, 1.714, 9.591], [9.518, 3.925, 5.821], [13.496, 8.73, 8.398], [5.377, 3.663, 13.292], [3.269, 5.874, 1.139], [7.342, 0.538, 0.812], [13.366, 1.682, 10.896], [3.285, 9.148, 11.716], [14.533, 13.258, 2.597], [12.329, 8.35, 1.454], [5.318, 12.042, 10.069], [12.41, 0.498, 14.487], [10.706, 13.678, 3.633], [2.368, 10.461, 7.908], [12.943, 9.382, 5.966], [5.162, 3.371, 10.123], [6.051, 4.031, 3.31], [9.113, 2.989, 10.381], [1.729, 11.659, 3.443], [1.011, 2.888, 10.583], [6.664, 9.071, 2.736], [3.507, 7.34, 4.8], [3.733, 0.445, 2.281], [12.447, 13.029, 5.5], [7.12, 8.284, 11.084], [3.837, 3.985, 8.081], [5.54, 14.539, 13.767], [7.288, 3.948, 7.028], [10.101, 6.036, 2.906], [1.31, 9.253, 2.601]], "Sb": [[8.589, 8.211, 6.347], [10.049, 9.895, 4.431], [3.506, 1.734, 13.785], [1.262, 4.645, 12.603], [14.303, 1.217, 3.832], [14.49, 11.299, 14.312], [7.017, 10.561, 14.189], [4.656, 13.315, 6.33], [11.483, 2.101, 6.89], [0.126, 5.219, 2.745], [10.469, 13.656, 13.124], [0.6, 7.337, 11.478], [12.143, 7.059, 12.023], [12.369, 11.519, 12.335]], "Te": [[14.258, 13.805, 11.14], [5.968, 5.201, 0.816], [13.422, 3.997, 4.931], [2.971, 11.771, 12.452], [2.585, 0.275, 4.682], [9.504, 0.472, 5.689], [8.909, 2.432, 14.493], [8.797, 6.436, 12.324], [0.09, 11.447, 5.775], [0.798, 2.623, 1.625], [11.928, 5.584, 1.103], [12.691, 2.795, 13.156], [10.806, 6.353, 5.487], [0.601, 7.774, 4.707], [4.62, 9.521, 9.349], [8.973, 8.088, 1.74], [7.645, 11.373, 4.094], [3.378, 6.533, 7.574], [12.558, 11.624, 1.885], [1.359, 3.028, 7.939], [0.376, 10.273, 9.958], [4.25, 12.298, 2.069], [6.277, 1.138, 3.15], [3.206, 1.37, 10.92], [6.914, 0.104, 11.626], [11.687, 1.327, 2.386], [5.077, 2.829, 6.095], [0.418, 14.178, 0.096], [6.543, 7.139, 4.675], [3.738, 8.467, 1.938], [3.963, 5.33, 11.75], [10.383, 13.815, 9.838], [3.031, 4.865, 3.672], [2.914, 13.061, 8.519], [8.873, 3.727, 3.252], [7.583, 1.884, 8.598], [7.961, 10.898, 11.543], [11.231, 8.671, 9.811], [12.553, 4.857, 9.598], [6.687, 5.904, 8.745], [4.213, 10.602, 5.454], [10.879, 11.312, 6.863], [0.264, 8.16, 0.411], [11.127, 9.222, 13.684], [7.125, 12.46, 7.967], [5.465, 8.338, 13.223], [13.597, 0.073, 7.3], [8.935, 13.006, 1.03]]}}, "structure_relaxed_by_dft": {"cubic_cell_side_angstrom": 14.622, "positions_angstrom": {"Ge": [[14.602, 6.483, 8.856], [7.494, 2.705, 12.341], [9.013, 5.437, 10.054], [6.806, 10.721, 6.342], [10.702, 6.336, 8.467], [4.921, 12.277, 14.121], [1.035, 5.442, 6.764], [12.98, 12.727, 9.128], [11.16, 1.582, 9.735], [9.567, 4.149, 5.956], [13.612, 8.711, 8.298], [5.38, 3.696, 13.479], [3.283, 5.856, 1.244], [7.454, 0.453, 0.747], [13.408, 1.598, 10.977], [3.208, 9.184, 11.613], [14.599, 13.363, 2.606], [12.326, 8.41, 1.425], [5.263, 12.15, 10.125], [12.628, 0.424, 14.568], [10.655, 13.813, 3.669], [2.412, 10.493, 7.855], [13.077, 9.337, 5.83], [5.259, 3.425, 10.212], [6.182, 3.933, 3.374], [9.152, 3.02, 10.452], [1.769, 11.896, 3.627], [1.001, 2.78, 10.614], [6.665, 9.347, 2.75], [3.747, 7.491, 4.947], [3.758, 0.552, 2.231], [12.356, 13.064, 5.526], [7.011, 8.14, 11.217], [3.835, 3.921, 8.154], [5.62, 14.578, 13.765], [7.261, 4.015, 7.076], [10.007, 6.181, 2.884], [1.322, 9.343, 2.716]], "Sb": [[8.411, 8.498, 6.492], [10.022, 10.036, 4.564], [3.565, 1.711, 13.905], [1.24, 4.59, 12.61], [14.289, 1.228, 3.848], [0.023, 11.226, 14.516], [6.973, 10.547, 14.18], [4.699, 13.445, 6.305], [11.491, 2.211, 7.051], [0.106, 5.288, 2.939], [10.665, 13.687, 13.167], [0.56, 7.198, 11.438], [12.249, 6.896, 11.949], [12.545, 11.444, 12.441]], "Te": [[14.39, 13.828, 11.162], [6.002, 5.254, 0.904], [13.461, 4.053, 5.129], [2.915, 11.727, 12.54], [2.556, 0.151, 4.638], [9.568, 0.554, 5.738], [8.992, 2.362, 14.493], [8.649, 6.292, 12.471], [14.602, 11.573, 5.818], [0.812, 2.781, 1.751], [11.927, 5.658, 1.177], [12.845, 2.746, 13.273], [10.727, 6.58, 5.47], [0.631, 7.85, 4.897], [4.668, 9.627, 9.321], [8.841, 8.203, 1.607], [7.751, 11.713, 4.028], [3.496, 6.504, 7.642], [12.629, 11.682, 1.945], [1.399, 2.901, 7.986], [0.412, 10.305, 9.877], [4.268, 12.497, 2.004], [6.345, 1.131, 3.112], [3.262, 1.383, 10.985], [6.983, 0.203, 11.611], [11.781, 1.337, 2.327], [5.062, 2.676, 6.205], [0.555, 14.205, 0.125], [6.655, 7.264, 4.632], [3.742, 8.461, 2.006], [3.969, 5.348, 11.833], [10.509, 13.702, 9.834], [3.11, 4.988, 3.838], [2.914, 13.125, 8.481], [9.01, 3.75, 3.333], [7.665, 1.91, 8.592], [7.877, 10.833, 11.523], [11.381, 8.636, 9.791], [12.64, 4.815, 9.497], [6.691, 5.94, 8.886], [4.298, 10.663, 5.494], [10.78, 11.406, 6.955], [0.225, 8.223, 0.433], [11.221, 9.133, 13.625], [7.142, 12.644, 8.098], [5.284, 8.371, 13.322], [13.523, 0.103, 7.246], [9.038, 12.916, 0.85]]}}, "run_times": ["melt and quench on a learned NEP in LAMMPS, and an anneal on PET-MAD-S 1.6, 6 runs (100 atoms): 837 to 1,148 s each on 4 vCPUs (AMD EPYC).", "r²SCAN+rVV10 relaxation in VASP, 6 runs (100 atoms): 635 to 1,486 s each on 16 vCPUs (AMD EPYC, Intel Xeon).", "r²SCAN response to a field in VASP, with no result, 3 runs: 57 to 142 s each on 16 vCPUs (AMD EPYC, Intel Xeon).", "r²SCAN+rVV10 elastic constants in VASP, 6 runs (100 atoms): 623 to 1,510 s each on 16 vCPUs (AMD EPYC, Intel Xeon).", "HSE06 levels in VASP, 4 runs (100 atoms): 139 to 294 s each on 16 vCPUs (AMD EPYC).", "r²SCAN optical spectrum in VASP, 4 runs (100 atoms): 544 to 696 s each on 16 vCPUs (AMD EPYC).", "r²SCAN response to a field in VASP (100 atoms): 3,075 s on 16 vCPUs (AMD EPYC).", "r²SCAN+rVV10 force constants in VASP (100 atoms): 872 s on 16 vCPUs (AMD EPYC)."]}